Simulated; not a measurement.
{"material": "amorphous Ge₂₂S₆₃Te₁₅", "family": "selector and phase-change alloys", "design": {"base": "S", "second": "Ge", "second_percent": 22, "third": "Te", "third_percent": 15, "fourth": null, "fourth_percent": 0}, "nominal_atomic_percent": {"Ge": 22.0, "S": 63.0, "Te": 15.0}, "method": "A learned potential (a NEP) cooled 6 melts of about 100 atoms (starting temperature 1200 K) at 0.7 K/ps, under 0.3 GPa, and another, PET-MAD, annealed them. r²SCAN+rVV10 then relaxed each glass's atoms and volume at 0 K. The melts were cooled under a load, which was chosen to bring six trial glasses near their measured densities. So fast a quench leaves more disorder than a real glass has, and the composition may really crystallise or unmix. The cells were relaxed in r²SCAN+rVV10 at one k-point, without spin, first by VASP and then more tightly by our DFT code, which moved a cell's atoms by up to 1.34 Å. The density, the neighbours, the spectrum and HSE06's levels are our DFT code's, of the cells as it left them. The moduli, the formation energy and any dielectric constant are VASP's, of the cells as VASP had left them. A cell counts as relaxed if no force is over 0.15 eV/Å. A learned potential proposes how the ions follow a strain or a field, and directions in which it slides are pinned. That can leave one cell's modulus a fifth too high. The moduli are Voigt's averages, an upper bound. Neighbours are counted within 0.4 Å of the sum of their covalent radii but not across four-membered rings, and their means are over the atoms. The mean bond length averages each kind of bond's median. The formation energy is from the elements' crystals and molecules, whose runs had their own cutoff and k-meshes, with no correction. The electrons' responses are plain r²SCAN's. The spectrum is our DFT code's, of independent electrons on a 2×2×2 mesh, with the empty bands raised by HSE06's shift. Tauc's line is fitted where α is 100,000 to 400,000 per cm. The index is at 1550 nm, from that spectrum alone. The index leaves out the defects' absorption, below the Tauc gap or under 0.25 eV in r²SCAN. From that cut up to the foot of the range of Tauc's fit, or to 0.2 eV above the cut if that is higher, ε₂ is capped by a curve of Tauc's form, (1 − cut/E)², which is scaled to meet the spectrum there, so that ε₂ falls to zero with no step. That shape is a choice. The index's standard error holds the cut and the cap still. A nearly gapless cell's index can be a fifth from the others'. In plain r²SCAN the mean gap of the cells is 0.86 eV at Γ, but 0.79 eV on the spectrum's mesh, so a gap at Γ can overstate a cell's band gap.", "check_against_measurements": {"summary": "Against measurements on chalcogenide films and glasses, this method's mean error, and its root-mean-square error in a change, were: density 3% low and 4% (32 cases, and 1 with no value); Young's modulus 14% low and 20% (32 cases); index 7% high and 11% (18 cases); dielectric constant κ 4% high and 24% (8 cases, and 2 with no value); Tauc gap 22% low and 29% (27 cases). Over amorphous materials of all sorts, they were 1% high and 2% for 50 bond lengths, and 1% high and 13% for 53 coordination numbers. Between like materials the Tauc gap did no better than predicting no change. There were too few cases to judge dielectric constant κ. No formation energy or thermal conductivity was compared. The check didn't have the cap on the spectrum, or our DFT code's relaxation, spectra and levels, so the errors with those are untested.", "properties": {"density": {"bar": "met", "least_change_taken_as_resolved": "10%"}, "Young's modulus": {"bar": "missed, with an error in a change of 20%, against a bar of 13% and 44% for predicting no change", "least_change_taken_as_resolved": "22%"}, "refractive index": {"bar": "missed, with an error in a change of 11%, against a bar of 3.5% and 22% for predicting no change", "least_change_taken_as_resolved": "13%"}, "mean bond length": {"bar": "missed, with an error in a change of 2.7% among films, against a bar of 2% and 22% for predicting no change", "least_change_taken_as_resolved": "4%"}, "mean coordination number": {"bar": "missed, with an error in a change of 13% (15% among films), against a bar of 10% and 69% for predicting no change", "least_change_taken_as_resolved": "17%"}}, "failed": {"Tauc gap, between like materials": "an error in a change of 29%, against a bar of 9% and 24% for predicting no change"}}, "density_g_per_cm3": {"mean": 3.098, "standard_error": 0.038, "cells": 6}, "youngs_modulus_gpa": null, "refractive_index": {"mean": 2.281, "standard_error": 0.023, "cells": 6}, "static_dielectric_constant": {"mean": 7.706, "standard_error": 0.424, "cells": 2}, "tauc_gap_ev": {"mean": 1.753, "standard_error": 0.068, "cells": 6}, "mean_coordination": {"mean": 2.47, "standard_error": 0.009, "cells": 6}, "mean_bond_length_angstrom": {"mean": 2.28, "standard_error": 0.002, "cells": 6}, "formation_energy_ev_per_atom": {"mean": -0.153, "standard_error": 0.003, "cells": 6}, "reuss_lower_bound_on_youngs_modulus_gpa": null, "neighbours": {"Ge": {"S": {"number": 3.955, "median_distance_angstrom": 2.233}, "Te": {"number": 0.045, "median_distance_angstrom": 2.578}}, "S": {"Ge": {"number": 1.381, "median_distance_angstrom": 2.233}, "S": {"number": 0.27, "median_distance_angstrom": 2.06}, "Te": {"number": 0.354, "median_distance_angstrom": 2.431}}, "Te": {"Ge": {"number": 0.067, "median_distance_angstrom": 2.578}, "S": {"number": 1.489, "median_distance_angstrom": 2.431}, "Te": {"number": 0.622, "median_distance_angstrom": 2.751}}}, "spectrum": {"note": "Near and below the gap it includes the defect states that so fast a quench leaves. There one cell's transition can dominate, and so coarse a mesh can exaggerate it. Points that those lowest transitions dominate are left out.", "photon_energy_ev": [1.3, 1.8, 2.3, 2.8, 3.3, 3.8, 4.3, 4.8], "epsilon_2": [0.271, 0.315, 1.112, 2.136, 3.364, 4.46, 4.806, 4.901]}, "each_cells_hse06_gap_between_levels_at_gamma_ev": [1.788, 0.38, 1.363, 1.11, 1.541, 1.628], "hse06_shift_of_the_spectrum_ev": 0.554, "each_cells_refractive_index": [2.305, 2.234, 2.375, 2.275, 2.221, 2.271], "notes_on_the_results": {"why_null": "Values of youngs_modulus_gpa and reuss_lower_bound_on_youngs_modulus_gpa that aren't known to be sound are left out.", "remarks": ["Cell 2 gave no response to a field. As VASP had left it, its gap in r²SCAN is under 0.25 eV, which is too narrow for a finite field.", "Cell 3 gave no response to a field. As VASP had left it, its gap in r²SCAN is under 0.25 eV, which is too narrow for a finite field.", "HSE06's highest filled and lowest empty levels at Γ may be a defect's.", "HSE06's shift is how much further apart it puts the six levels on each side of the gap, on average, than r²SCAN does.", "Tauc's line is fitted to the cells' mean r²SCAN spectrum of independent electrons, raised by HSE06's shift, where α is 100,000 to 400,000 cm⁻¹.", "The cells that have a spectrum have a mean density of 3.098 g/cm³.", "The index depends on the place and the shape of its cut. With a linear ramp from 0.2 eV below the cut to 0.2 eV above it, in place of the cap, it would be 2.292."]}, "run_times": ["melt and quench on a learned NEP in LAMMPS, and an anneal on PET-MAD-S 1.6, 6 runs (100 atoms): 906 to 940 s each on 4 vCPUs (AMD EPYC).", "r²SCAN+rVV10 relaxation in our DFT code, 6 runs (100 atoms): 67 to 220 s each on 8 vCPUs (AMD EPYC).", "r²SCAN optical spectrum and HSE06 levels in our DFT code, 6 runs (100 atoms): 71 to 208 s each on 16 vCPUs (AMD EPYC, Intel Xeon)."]}